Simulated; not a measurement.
{"formula": "AcSbF8", "space_group": "P2_1/m", "property": "spin–orbit splittings at the band edges", "method": {"name": "r²SCAN with spin–orbit coupling", "program": "dft", "known_error": "In our tests on 11 semiconductors with no atom heavier than tellurium, r²SCAN's split-off energies were typically 5% under the measured ones (in Carrier and Wei, arXiv:cond-mat/0403409), while its gaps are usually too narrow, and its spin splittings have had only one test against measurement (Sakano et al., arXiv:1205.3005)."}, "notes": ["The bands, and so the gap, were made self-consistent with spin–orbit coupling, with no atom moved.", "The crystal has an inversion, which with time reversal keeps every level twofold, so no band's spins are split.", "The remaining notes are on the crystal's structure and ground state.", "The gap of a halide in r²SCAN is typically 25 to 35% too narrow, by our tests."], "values": {"r²SCAN_gap_without_the_coupling_eV": 4.87, "r²SCAN_gap_with_the_coupling_eV": 4.77, "valence_top_at": "Γ", "conduction_bottom_at": "Γ", "valence_spin_splitting_meV": 0, "valence_spin_splitting_coefficient_α_eV_Å": 0, "conduction_spin_splitting_meV": 0, "conduction_spin_splitting_coefficient_α_eV_Å": 0}, "structure": {"cell": {"a": 6.494, "b": 7.019, "c": 7.487, "beta": 105.45}, "sites": [["Ac", "2e", 0.0856, 0.25, 0.4087], ["Sb", "2e", 0.6937, 0.25, 0.8067], ["F", "2e", 0.4599, 0.25, 0.905], ["F", "2e", 0.5139, 0.25, 0.5611], ["F", "2e", 0.8813, 0.25, 0.0515], ["F", "2e", 0.9436, 0.25, 0.7192], ["F", "4f", 0.1984, 0.5232, 0.6053], ["F", "4f", 0.286, 0.0205, 0.2016]], "relaxed_in": "r²SCAN", "starting_structure": "a guess, made by putting other elements into another crystal's structure, and relaxing or resizing it with learned potentials"}, "ground_state": {"method": "r²SCAN", "program": "dft", "energy_above_hull_meV_per_atom": 0, "magnetic_order": "none"}, "notes_on_the_results": {"notes": ["Without the coupling, neither edge is a threefold level that lies clear of the other bands, so no split-off energy is given."]}, "run_times": {"this_property": ["r²SCAN+SOC single point with band energies (20 atoms, 30 k-points, with a search for the band edges over many further k-points): 5.5 min on 16 vCPUs (AMD EPYC)."]}}